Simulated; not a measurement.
{"formula": "Al2SbAs", "space_group": "P-4m2", "property": "point defect", "of": {"defect": "C on Sb's site"}, "method": {"name": "r²SCAN+rVV10 supercell at one k-point, searched from several starting structures in PBEsol, corrected for its size, and set against HSE06's band edges, with the energies of the states that are stable or nearly so from a larger supercell of 96 atoms", "program": "VASP 6.6.1, with our DFT code for the band edges and the permittivity, and pydefect 0.10.1 for the correction", "known_error": "Twenty-four acceptors' levels were 0.26 eV from measured ones on average, and mostly too deep; formation energies were 0.5 eV off for Schottky and Frenkel pairs, nearly all in halides, and a like calculation of neutral oxygen vacancies was 0.8 eV off; those tests had no larger supercell, with which 21 acceptors' error fell from 0.22 to 0.16 eV."}, "notes": ["Charges from +1 to −1 were calculated, in a supercell of 48 atoms whose images lie 11.1 Å apart. There, at one mean-value k-point, away from Γ, VASP relaxed ten defect structures with PBEsol, and then, with r²SCAN+rVV10, the best at each charge that the defect held. A relaxation stops, often at its first step in the second functional, once it is predicted to gain under 4 meV more in the first or 8 meV in the second, and that gain is counted. One that runs out of steps may have up to 50 meV left. The size correction (after Kumagai and Oba) uses a static permittivity of 11.0 to 11.2 by axis.", "Only the nearest neighbours are listed, so longer bonds may be left out.", "The remaining notes are on the crystal's structure and ground state.", "Without spin–orbit coupling, a narrow gap in r²SCAN+rVV10 of a compound of Sb, Te, Hg or Tl can be too wide as well as too narrow.", "With spin–orbit coupling a gap in r²SCAN+rVV10 is usually too narrow, so it needn't be nearer the real one than the gap without."], "caution": "Some of these results are doubtful; see the notes after them.", "structure": {"cell": {"a": 4.177, "c": 5.92}, "sites": [["Al", "2g", 0, 0.5, 0.2692], ["Sb", "1a", 0, 0, 0], ["As", "1c", 0.5, 0.5, 0.5]], "relaxed_in": "r²SCAN+rVV10", "starting_structure": "an ordered model of a disordered alloy, made by putting other elements into a structure from the Materials Project or the Crystallography Open Database and relaxing it with the learned potential PET-OMat"}, "values": {"host_band_gap_eV": 1.33, "stable_charges": [0, -1], "transition_levels": [{"charges": "0/-1", "above_valence_band_eV": 0.05, "below_conduction_band_eV": 1.28, "kind": "shallow acceptor"}], "formation_energy_with_fermi_level_at_valence_band_top_eV": {"0": 1.74, "-1": 1.79}, "formation_energy_with_fermi_level_in_mid_gap_eV": 1.13, "growth_for_these_energies": {"favours_the_defect": "most", "chemical_potentials_from_elements_at_0_K_eV": {"C": 0.0, "Sb": -0.08}, "in_equilibrium_with": ["the phases into which the crystal would decompose, in its place", "elemental C", "solid AlAs from the Materials Project", "solid Al₄C₃ from the Materials Project"]}}, "ground_state": {"method": "r²SCAN+rVV10", "program": "our DFT code", "energy_above_hull_meV_per_atom": 37, "magnetic_order": "none"}, "repeats": [{"of": "the study of a defect", "report": ["With r²SCAN+rVV10, our DFT code recomputed the charge states that are stable or nearly so, on VASP's structures, with its own PAW files and elemental energies. The conditions of growth, the permittivity and HSE06's shift of the band edges weren't recomputed. Our DFT code's orbitals weren't examined, so VASP's runs decide which states count, and which of them move with a band edge. The larger supercell wasn't repeated, so our DFT code's energies are the first one's, with the changes that VASP found in the larger. VASP's values are in brackets. Counting from the valence-band top, it has (0/−1) shallow, about 0.049 eV from the valence-band top by a hydrogen-like model (shallow, about 0.049 eV from the valence-band top by a hydrogen-like model). The defect's formation energy in mid-gap is 1.22 eV (1.13 eV). A shallow level comes from our DFT code's own mass, but the search for a deeper state wasn't repeated.", "VASP finds no donor level, and the states that our DFT code repeated give none. A shallow level is a hydrogen-like estimate from our DFT code's own mass, and the search for a deeper state wasn't repeated."], "run_times": {"this_calculation": ["Our DFT code, r²SCAN+rVV10 single point, 2 runs (48 atoms, 1 k-point): 19 s and 24 s (charged cell) on 4 vCPUs (AMD EPYC).", "pydefect, finite-size charge corrections: 2 s on 4 vCPUs (AMD EPYC).", "Our DFT code, r²SCAN+rVV10 single point with band energies, 2 runs (4 atoms, 245 k-points): 6 s (bands at 4 k-points) and 8 s (bands at 26 k-points) on 4 vCPUs (AMD EPYC).", "Together these used 3.9 vCPU-minutes."]}}], "notes_on_the_results": {"notes": ["Aligned by the mean electrostatic potential, HSE06's valence-band top lies 0.22 eV below r²SCAN+rVV10's, and its conduction-band bottom 0.09 eV above r²SCAN+rVV10's, whose gap is 1.02 eV with the supercell's settings. These values leave out spin–orbit coupling, which narrows the ground state's gap by 0.17 eV. Unless it is said below, a deep level stays put while those edges move, so its depth changes by that edge's shift.", "With r²SCAN+rVV10, VASP also relaxed the states that are stable or nearly so in a larger supercell, of 96 atoms whose images lie 14.5 Å apart, and corrected them likewise. That changed their energies by −0.09 eV at −1. The results include those changes, while the structures and any other state's energy are the first cell's. Counting from the valence-band top, the first cell alone gave (0/−1) shallow, about 0.049 eV from the valence-band top by a hydrogen-like model.", "The level (0/−1) is shallow: no deeper state of its hole was found by a search that began in PBEsol, and a hydrogen-like model with a calculated band mass of 0.44 free-electron masses binds it by roughly 0.049 eV.", "At a charge of −1, it has 4 Al at 2.03 Å, where Sb had 4 Al at 2.63 Å.", "These energies put the crystal 37 meV per atom above its competing phases of other formulas, so it is taken as level with them, which narrows the chemical potentials' range or fixes them.", "With the Fermi level at the valence-band top, the formation energy is 3.63 eV at a charge of +1. By these runs that charge is never stable, and in a larger cell the defect may not keep it."]}, "run_times": {"this_property": ["Our DFT code, r²SCAN single point, 2 runs (4 atoms): 5 s (96 k-points) and 9 s (392 k-points) on 4 vCPUs (AMD EPYC).", "Our DFT code, r²SCAN single point with band energies, 3 runs (4 atoms): from 5 s (96 k-points, bands at 78 k-points) to 5 s (245 k-points, bands at 4 k-points) on 4 vCPUs (AMD EPYC), summing to 15 s.", "Our DFT code, HSE06 single point with band energies (4 atoms, 245 k-points, bands at 4 k-points): 29 s on 16 vCPUs (AMD EPYC).", "Our DFT code, r²SCAN DFPT Γ-point phonons, permittivity and Born charges with their ground state (4 atoms, 216 k-points, 1,000-point k-mesh for the density and further k-points of its own for the field's response): 54 s on 4 vCPUs (AMD EPYC).", "pydefect, finite-size charge corrections, 11 runs: 2 s each on 4 vCPUs (Intel Xeon), summing to 22 s.", "Its runs, timed or not, include those on the perfect crystal, and any on an element, but not those behind its hull of competing phases."]}}